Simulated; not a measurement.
{"formula": "CaMg2Bi2", "space_group": "P-3m1", "property": "point defect", "of": {"defect": "Ca on Mg's site"}, "method": {"name": "HSE06 supercell at one k-point, with the atoms held where r²SCAN+rVV10 left them after a search in PBEsol, and corrected for its size", "program": "VASP 6.6.1, with our DFT code for the band gap and the permittivities, and pydefect 0.10.1 for the correction", "known_error": "This sort of defect wasn't checked systematically, but donors' levels deeper than 0.1 eV were 0.3 eV from measured ones on average, and anion vacancies' 0.5 eV."}, "notes": ["Charges from +2 to −2 were calculated, in a supercell of 50 atoms whose images lie 11.2 Å apart. There, at one mean-value k-point, away from Γ, VASP relaxed 13 defect structures with PBEsol, and then, with r²SCAN+rVV10, the best at each charge that the defect held. A relaxation stops, often at its first step in the second functional, once it is predicted to gain under 4 meV more in the first or 8 meV in the second, and that gain is counted. One that runs out of steps may have up to 50 meV left. The size correction (after Kumagai and Oba) uses a static permittivity of 16.1 to 18.0 by axis.", "An electron that might trap itself beside it wasn't sought. Only the nearest neighbours are listed, so longer bonds may be left out.", "The remaining notes are on the crystal's structure and ground state.", "The ground state's two gaps alone don't show whether spin–orbit coupling has inverted the bands.", "Without spin–orbit coupling, the gap in r²SCAN+rVV10 of a compound of Pb, Bi or Po can be far wider than the real one, as it is in PbTe and Bi₂Te₃.", "With spin–orbit coupling a gap in r²SCAN+rVV10 is usually too narrow, unless the bands are inverted, so it needn't be nearer the real one than the gap without."], "values": {"host_band_gap_eV": 1.12, "stable_charges": [0], "transition_levels": []}, "structure": {"cell": {"a": 4.735, "c": 7.652}, "sites": [["Ca", "1a", 0, 0, 0], ["Mg", "2d", "1/3", "2/3", 0.3715], ["Bi", "2d", "1/3", "2/3", 0.7591]], "relaxed_in": "r²SCAN+rVV10", "starting_structure": "a measured one from the Crystallography Open Database"}, "ground_state": {"method": "r²SCAN+rVV10", "program": "our DFT code", "energy_above_hull_meV_per_atom": 0, "magnetic_order": "none"}, "notes_on_the_results": {"notes": ["VASP then ran HSE06 on one of the defect's structures and on the perfect cell, with the atoms held. Those are the states that were stable in r²SCAN or might become so, and the hybrid hasn't tested any other charge. The valence-band top is the perfect cell's highest level, moved by r²SCAN's step from its k-point to the true top, and the gap of 1.1 eV is HSE06's by our DFT code. These values leave out spin–orbit coupling, which narrows the ground state's gap by 0.58 eV.", "The defect is neutral at every Fermi level, with no level found in the gap. No positive state was found to be stable in the gap. No negative state was found to be stable in the gap.", "Counting from the valence-band top, the study from r²SCAN+rVV10's energies, in the same gap, has no level in the gap.", "At a charge of 0, it has 4 Bi at 3.02 to 3.07 Å and 3 Mg at 3.44 Å, where Mg had 4 Bi at 2.91 to 2.97 Å and 3 Mg at 3.37 Å."]}, "run_times": {"this_property": ["Our DFT code, r²SCAN single point, 2 runs (5 atoms): 6 s (75 k-points) and 9 s (288 k-points) on 4 vCPUs (Intel Xeon).", "Our DFT code, r²SCAN single point with band energies, 3 runs (5 atoms): from 6 s (75 k-points, bands at 25 k-points) to 10 s (75 k-points, bands at 68 k-points) on 4 vCPUs, summing to 22 s.", "Our DFT code, HSE06 single point (5 atoms, 144 k-points): 21 s on 16 vCPUs (AMD EPYC).", "Our DFT code, r²SCAN DFPT Γ-point phonons, permittivity and Born charges with their ground state (5 atoms, 196 k-points, further k-points of its own for the field's response): 39 s on 16 vCPUs (AMD EPYC).", "pydefect, finite-size charge corrections, 12 runs: 2 to 4 s each on 4 vCPUs (Intel Xeon), summing to 36 s.", "Its runs, timed or not, include those on the perfect crystal, and the semilocal search for the defect's structures."]}}